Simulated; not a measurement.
{"formula": "Rb4CdPu3O12", "space_group": "Im-3m", "property": "electric field gradients and quadrupole couplings", "method": {"name": "r²SCAN+U (U = 1 eV on Pu)", "program": "dft", "known_error": "In our tests on 74 crystals, none a known magnet or with a U, 83 quadrupole couplings lay typically 10% from the measured ones, but small ones can be far off, and in four salts with nearly degenerate d orbitals Fe's Mössbauer splittings were mostly 1.6 to 3 times too large."}, "notes": ["The gradients are for atoms at rest. Vzz is the tensor's principal value of largest size. A coupling is the size of eQVzz/h, for the isotope's tabulated quadrupole moment Q (Stone, IAEA, INDC(NDS)-0833, 2021). A site's number counts its element's sites in the structure's order.", "Spin–orbit coupling is left out, which can move the gradients at and beside Pu. In our tests it moved some heavy elements' by next to nothing, and Bi's in Bi₂Se₃ by over half.", "The remaining notes are on the crystal's structure and ground state.", "With spin–orbit coupling a gap in r²SCAN+U is usually too narrow, so it needn't be nearer the real one than the gap without.", "r²SCAN+U can choose the wrong magnetic order, or give one to a crystal that really has none."], "caution": "The crystal's structure or ground state is in some doubt; see the notes after the results.", "values": {"sites": {"Rb": {"Vzz_1e21_V_per_m2": 1.86, "asymmetry": 0.18, "isotope": "87Rb", "quadrupole_coupling_size_MHz": 5.99, "highest_NQR_line_MHz": 3.01}, "Cd": {"Vzz_1e21_V_per_m2": 0.31, "asymmetry": 0.73}, "Pu": {"Vzz_1e21_V_per_m2": null}, "O1": {"Vzz_1e21_V_per_m2": 5.58, "asymmetry": 0.56, "isotope": "17O", "quadrupole_coupling_size_MHz": 3.45, "highest_NQR_line_MHz": 0.982}, "O2": {"Vzz_1e21_V_per_m2": 7.25, "asymmetry": 0.35, "isotope": "17O", "quadrupole_coupling_size_MHz": 4.49, "highest_NQR_line_MHz": 1.32}}}, "structure": {"cell": {"a": 8.583}, "sites": [["Rb", "8c", 0.25, 0.25, 0.25], ["Cd", "2a", 0, 0, 0], ["Pu", "6b", 0, 0.5, 0.5], ["O", "12d", 0.25, 0, 0.5], ["O", "12e", 0.2744, 0, 0]], "relaxed_in": "r²SCAN+U (U = 1 eV on Pu)", "starting_structure": "a calculated one from the Alexandria database"}, "ground_state": {"method": "r²SCAN+U", "program": "dft", "energy_above_hull_meV_per_atom": 20, "magnetic_order": "antiferromagnetic"}, "notes_on_the_results": {"notes": ["In 10²¹ V/m², Vzz comes out as +35.8 (asymmetry 0.70) at Pu. That isn't given as a value, since the f shell may be partly filled, and this calculation can't be relied on for which of its orbitals are filled.", "The gradients are those of the magnetic state, whose order, uneven filling of the orbitals or slight distortion can give a site a gradient or an asymmetry that the structure's symmetry forbids. Where it makes a site's atoms differ, the largest is given. Vzz runs from +1.52 to +1.86 at Rb, from +33.3 to +35.8 at Pu and from +5.23 to +5.58 at O1. An NQR line leaves out the hyperfine field of that order, which would split it.", "The remaining notes are on the crystal's structure and ground state.", "The ground state's moments on plutonium are the spins alone, without the orbital moments that spin–orbit coupling brings. The real moments on plutonium, and their order, may be quite different, or they may vanish.", "An order of the f orbitals shifts atoms by up to 0.10 Å, which is averaged out in the structure that is given.", "The electrons with a U may settle in several states, and this is the lowest that a search found in this cell.", "The ground state's band edges weren't searched for again with spin–orbit coupling, so its gap with that may be too wide."]}, "run_times": {"this_property": ["r²SCAN+U single point with electric field gradients (40 atoms, 54 k-points, spin-polarised): 55 s on 16 vCPUs (AMD EPYC)."]}}